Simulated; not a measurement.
{"formula": "K3InSe3", "space_group": "C2/m", "property": "effective masses", "method": {"name": "r²SCAN+rVV10 without spin–orbit coupling or phonons, as the bare bands' conductivity masses, averaged over each edge's carriers at 300 K", "program": "The DFT code and BoltzTraP2 26.3.1", "known_error": "We have no test on bands as narrow as its holes', whose masses depend strongly on the functional, and whose real carriers often hop as small polarons, while in our tests the electrons' masses of 12 semiconductors were 8% off HSE06's."}, "notes": ["A carrier's mass is the harmonic mean over directions.", "The distance to the next band is the least at one k-point, among the states within 0.1 eV of the edge.", "A density-of-states mass gives the effective density of states at 300 K, and can lie under the conductivity mass where a band isn't parabolic.", "Spin–orbit coupling on its heavy atoms can change the masses markedly.", "Coordinates of k are in the reciprocal axes of the conventional cell.", "The remaining notes are on the crystal's structure and ground state.", "The gap in r²SCAN+rVV10 is typically 20 to 30% too narrow, by our tests."], "values": {"electron_mass_mₑ": 0.31, "electron_masses_by_direction_mₑ": {"at 20° from the normal to the ab plane": 0.27, "along b": 0.31, "at 17° from [10−1]": 0.38}, "electron_density_of_states_mass_mₑ": 0.31, "effective_density_of_conduction_states_at_300_K_per_cm3": 4.3e+18, "conduction_bottom_at": "Γ", "distance_to_the_next_conduction_band_eV": 1.04, "hole_mass_mₑ": 3.0, "hole_masses_by_direction_mₑ": {"along b": 1.9, "at 10° from the normal to the bc plane": 2.9, "at 10° from c": 7.6}, "hole_density_of_states_mass_mₑ": 2.6, "effective_density_of_valence_states_at_300_K_per_cm3": 1.1e+20, "valence_top_at": "zone-boundary point k = (0, 1, 0)", "distance_to_the_next_valence_band_eV": 0.05}, "structure": {"cell": {"a": 8.976, "b": 13.615, "c": 7.837, "beta": 99.82}, "sites": [["K", "4g", 0, 0.175, 0], ["K", "4h", 0, 0.2389, 0.5], ["K", "4i", 0.396, 0, 0.1429], ["In", "4i", 0.1815, 0, 0.6475], ["Se", "4i", 0.1053, 0, 0.3068], ["Se", "8j", 0.1933, 0.3449, 0.22]], "relaxed_in": "r²SCAN+rVV10", "starting_structure": "a calculated one from the Open Quantum Materials Database"}, "ground_state": {"method": "r²SCAN+rVV10", "program": "dft", "energy_above_hull_meV_per_atom": 6, "magnetic_order": "none"}, "notes_on_the_results": {"notes": ["The remaining notes are on the crystal's structure and ground state.", "The crystal lies 6 meV per atom above another structure of this formula, one built by analogy with a form of Cs₃InO₃, in space group P2_1/c."]}, "run_times": {"this_property": ["r²SCAN+rVV10 single point with band energies, 6 runs (14 atoms, 3×3×3 k-mesh): from 9 s (bands at 55 k-points) to 68 s (bands at 320 k-points) on 16 vCPUs, summing to 2.7 min.", "BoltzTraP2, band interpolation and Boltzmann transport (14 atoms, 8 bands, 377 irreducible k-points): 21 s on 4 vCPUs (AMD EPYC).", "Together these used 45 vCPU-minutes."]}}